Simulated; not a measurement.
{"formula": "ScVFe2", "space_group": "P4/mmm", "property": "optical response and colour of a metal", "method": {"name": "r²SCAN", "program": "dft", "known_error": "In our tests on 21 metals, its reflectance near 633 nm missed the measured one by 4 percentage points in the median, but by 19 to 28 in copper, TiN and AuAl₂, and in an earlier test by 38 in VN."}, "notes": ["The spectrum is that of independent particles, without local fields or spin–orbit coupling. The free electrons' damping isn't calculated, but taken as 0.1 eV. The transitions between bands are smeared by 0.1 eV, and their lifetimes, which would smooth peaks and dips, are left out.", "A reflectance is a flat surface's at normal incidence, and the colour is that of its mirror reflection in daylight. They and ε are means over polarisations. The film is free-standing and has that mean ε, and the sunlight is AM1.5G. The sphere is far smaller than the wavelength, and a value for a range is a mean over photon energy.", "These are the figures of the magnetic order that is given, and can change much with that order. The plasma energy and colour can be far off if the moments are false.", "The lowest plasmon is taken as the first energy at which ε₁ rises through zero with an ε₂ under 2, or under 5 if that zero is sharp. The strongest peak of energy loss can lie far higher. Over 8 eV ε₁ often grazes zero, so the plasmon can be many eV wide, and another zero could have counted. Its energy hasn't been tested against measurement.", "The remaining notes are on the crystal's structure and ground state.", "r²SCAN puts the magnetic metals Cr, Fe and Co too low in energy beside many of their compounds, so one that has been made can seem unstable, most of all where that element is among its competing phases.", "r²SCAN can give a metal moments that are too large, or that the real one lacks, and can choose the wrong order."], "structure": {"cell": {"a": 3.019, "c": 6.39}, "sites": [["Sc", "1a", 0, 0, 0], ["V", "1b", 0, 0, 0.5], ["Fe", "2h", 0.5, 0.5, 0.2846]], "relaxed_in": "r²SCAN", "starting_structure": "a calculated one from the Alexandria database"}, "values": {"unscreened_plasma_energy_of_free_electrons_eV": 4.73, "least_unscreened_plasma_energy_over_polarisations_eV": 4.28, "polarisation_of_plasmon_and_onset": "across c", "lowest_plasmon_eV": 14.89, "interband_onset_eV": null, "reflectance_percent": {"450 nm": 51, "550 nm": 52, "633 nm": 55, "650 nm": 56}, "permittivity_at_633_nm": {"ε1": -1.1, "ε2": 20}, "interband_ε2": {"0.5 eV": 57, "0.75 eV": 37, "1 eV": 24, "1.25 eV": 27, "1.5 eV": 27, "2 eV": 20, "3 eV": 14, "5 eV": 8.3}, "plasmonic_quality_−ε1/ε2_at_633_nm": 0.05, "colour_CIELAB": {"L*": 78, "a*": 1, "b*": 1, "C*": 1}, "sunlight_absorbed_by_an_opaque_piece_percent": 41, "daylight_through_a_10_nm_film_percent": 23, "width_of_hyperbolic_range_eV": 0.0, "absorption_of_a_small_sphere_in_water_um2_per_um3": {"400 to 700 nm": 15, "700 to 1350 nm": 5.3}, "mean_interband_ε2_from_800_to_2500_nm": 32}, "ground_state": {"method": "r²SCAN", "program": "dft", "energy_above_hull_meV_per_atom": 126, "magnetic_order": "ferrimagnetic"}, "notes_on_the_results": {"notes": ["The free electrons' plasma energy is 4.73 eV (4.9 across c and 4.3 along c). The plasmon is given for light polarised across c, where the crystal conducts best. That polarisation's ε₁ first rises through zero at 3.56 eV, but with an ε₂ of 12 that is too damped to count as a plasmon. The lowest zero that is sharp, or has little loss, is the plasmon at 14.89 eV.", "For light polarised across c, the ε₂ of the transitions between bands is already over 1 at 0.3 eV, the lowest energy that is looked at, so no onset is given. A clear window, in which it stays under 1 just above the plasmon, is looked for only where the plasmon lies under 5 eV.", "The absorption of a small sphere of it in water has no strong, clear peak between 0.5 and 5 eV, but rises to 63 μm² per μm³ by 5 eV. The sphere's plasmon needs ε₁ near −3.5 and a small ε₂.", "From 0.88 eV to 1.74 eV, ε₁ is negative for one polarisation and positive for another, and that is the widest of several such stretches. But to count as hyperbolic it has to be larger in size than ε₂ in both, and no such range is 0.05 eV wide. Within that stretch it comes nearest at 1.04 eV, where ε is −12 + 27i across c and 8.4 + 26i along c."]}, "run_times": {"this_property": ["r²SCAN single point with independent-particle optics (4 atoms, 3,388 k-points, 847-point k-mesh for the optics, 71 bands, k·p interpolation between the k-points, spin-polarised): 63 s on 4 vCPUs (AMD EPYC)."]}}